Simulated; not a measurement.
{"series": "Capture at the (+1/0) level of O_i in β-Ga₂O₃, alone and with a neighbouring defect", "what_changes": "the neighbour", "about": "These values are gathered from the members' own records, and the series may have further members that aren't given here. A pair of members is compared in the methods that have both. The methods disagree on it if two put it in opposite orders, each by more than any stated margin, and it's otherwise too close to tell if one is within that margin. Signs are counted likewise. A percentage is null where the mean size is within the margin. Agreement between methods doesn't show that they're right.", "quantities": [{"quantity": "the level above the valence band, in eV", "methods_and_checks": ["DFT, in supercells of 120 to 224 sites, with the screened hybrid HSE06, r²SCAN with 1/ε∞ of exact exchange (DD-r²SCAN), the middle-range hybrid HISS and plain r²SCAN. Each has its own band edges and its own curves, along the line between the two charges' minima. A small v is a vacancy. HSE06's levels passed their lab check, missing 55 measured ones, mostly in Si, Ge and GaN, by 0.13 eV on average (10% of the gap), while HISS's and r²SCAN's failed it. HSE06's differences within a host missed by 0.14 eV, nearly their own mean size, its only three in oxides were about 0.4 eV too shallow, and no gate oxide or silicon nitride was checked."], "members": [{"member": "O_i", "HSE06": 1.46, "DD-r²SCAN": 2.12, "HISS": 1.99, "r²SCAN": 0.64}, {"member": "H_i–O_i", "note": "0 is never the stable charge. Its own record has further notes.", "HSE06": 3.12, "DD-r²SCAN": 3.67, "HISS": 3.84, "r²SCAN": 2.0}, {"member": "O_i–O_i", "note": "+1 is never the stable charge. Its own record has further notes.", "HSE06": 1.31, "DD-r²SCAN": 1.95, "HISS": 1.82, "r²SCAN": 0.66}, {"member": "Al_Ga–O_i", "note": "It lies on site 2 of Ga's 2 kinds (6 O at a mean 2.00 Å in the crystal). Its own record has further notes.", "HSE06": 1.52, "DD-r²SCAN": 2.17, "HISS": 2.04}, {"member": "Si_Ga–O_i", "note": "It lies on site 1 of Ga's 2 kinds (4 O at a mean 1.84 Å in the crystal). 0 is never the stable charge. Its own record has further notes.", "HSE06": 3.33, "DD-r²SCAN": 4.0, "HISS": 4.18, "r²SCAN": 2.18}, {"member": "Ti_Ga–O_i", "note": "It lies on site 2 of Ga's 2 kinds (6 O at a mean 2.00 Å in the crystal). 0 is never the stable charge. Its own record has further notes.", "HSE06": 2.69, "DD-r²SCAN": 3.27, "HISS": 3.39, "r²SCAN": 1.64}, {"member": "Zr_Ga–O_i", "note": "It lies on site 2 of Ga's 2 kinds (6 O at a mean 2.00 Å in the crystal). 0 is never the stable charge. Its own record has further notes.", "HSE06": 2.63, "DD-r²SCAN": 3.2, "HISS": 3.31, "r²SCAN": 1.57}, {"member": "Hf_Ga–O_i", "note": "It lies on site 2 of Ga's 2 kinds (6 O at a mean 2.00 Å in the crystal). 0 is never the stable charge. Its own record has further notes.", "HSE06": 2.61, "DD-r²SCAN": 3.19, "HISS": 3.29, "r²SCAN": 1.56}]}, {"quantity": "the mean of the two charges' relaxation energies, in eV", "methods_and_checks": ["DFT, in supercells of 120 to 224 sites, with the screened hybrid HSE06, r²SCAN with 1/ε∞ of exact exchange (DD-r²SCAN), the middle-range hybrid HISS and plain r²SCAN. Each has its own band edges and its own curves, along the line between the two charges' minima. A small v is a vacancy. These missed their lab check: 20 in HSE06, mostly in GaN, were too large by 0.17 eV on average (53% of their mean), as an offset and not a factor, though changes within a host were good to 28%."], "members": [{"member": "O_i", "note": "r²SCAN's rests on an extended curve.", "HSE06": 1.61, "DD-r²SCAN": 1.72, "HISS": 1.79, "r²SCAN": 1.36}, {"member": "H_i–O_i", "note": "0 is never the stable charge. Its own record has further notes. HSE06's, DD-r²SCAN's, HISS's and r²SCAN's rest on an extended curve."}, {"member": "O_i–O_i", "note": "+1 is never the stable charge. Its own record has further notes. r²SCAN's rests on an extended curve.", "HSE06": 1.3, "DD-r²SCAN": 1.47, "HISS": 1.57, "r²SCAN": 1.0}, {"member": "Al_Ga–O_i", "note": "It lies on site 2 of Ga's 2 kinds (6 O at a mean 2.00 Å in the crystal). Its own record has further notes. r²SCAN's rests on an extended curve.", "HSE06": 1.63, "DD-r²SCAN": 1.74, "HISS": 1.8, "r²SCAN": 1.38}, {"member": "Si_Ga–O_i", "note": "It lies on site 1 of Ga's 2 kinds (4 O at a mean 1.84 Å in the crystal). 0 is never the stable charge. Its own record has further notes. HSE06's, DD-r²SCAN's, HISS's and r²SCAN's rest on an extended curve."}, {"member": "Ti_Ga–O_i", "note": "It lies on site 2 of Ga's 2 kinds (6 O at a mean 2.00 Å in the crystal). 0 is never the stable charge. Its own record has further notes. r²SCAN's rests on an extended curve.", "HSE06": 2.1, "DD-r²SCAN": 2.18, "HISS": 2.18}, {"member": "Zr_Ga–O_i", "note": "It lies on site 2 of Ga's 2 kinds (6 O at a mean 2.00 Å in the crystal). 0 is never the stable charge. Its own record has further notes. HSE06's, DD-r²SCAN's, HISS's and r²SCAN's rest on an extended curve.", "HSE06": 3.07, "DD-r²SCAN": 3.44, "HISS": 3.74}, {"member": "Hf_Ga–O_i", "note": "It lies on site 2 of Ga's 2 kinds (6 O at a mean 2.00 Å in the crystal). 0 is never the stable charge. Its own record has further notes. HSE06's, DD-r²SCAN's, HISS's and r²SCAN's rest on an extended curve.", "HSE06": 3.06, "DD-r²SCAN": 3.43, "HISS": 3.74}]}, {"quantity": "the classical barrier to capturing an electron, in eV, where the level is in the gap and the curves give one under 2.5", "methods_and_checks": ["DFT, in supercells of 120 to 224 sites, with the screened hybrid HSE06, r²SCAN with 1/ε∞ of exact exchange (DD-r²SCAN), the middle-range hybrid HISS and plain r²SCAN. Each has its own band edges and its own curves, along the line between the two charges' minima. A small v is a vacancy. These missed their lab check: half of 16 in HSE06 were 0.12 to 2.3 eV where the measured activation energy is under 0.09, so a high one doesn't show that the real capture is slow."], "members": [{"member": "O_i"}, {"member": "H_i–O_i", "note": "0 is never the stable charge. Its own record has further notes. HSE06's, DD-r²SCAN's, HISS's and r²SCAN's rest on an extended curve."}, {"member": "O_i–O_i", "note": "+1 is never the stable charge. Its own record has further notes."}, {"member": "Al_Ga–O_i", "note": "It lies on site 2 of Ga's 2 kinds (6 O at a mean 2.00 Å in the crystal). Its own record has further notes.", "HSE06": 0.16, "DD-r²SCAN": 0.46}, {"member": "Si_Ga–O_i", "note": "It lies on site 1 of Ga's 2 kinds (4 O at a mean 1.84 Å in the crystal). 0 is never the stable charge. Its own record has further notes. HSE06's, DD-r²SCAN's, HISS's and r²SCAN's rest on an extended curve."}, {"member": "Ti_Ga–O_i", "note": "It lies on site 2 of Ga's 2 kinds (6 O at a mean 2.00 Å in the crystal). 0 is never the stable charge. Its own record has further notes. HSE06's is 0.1 to 0.3, by where the extension begins. HISS's rests on an extended curve."}, {"member": "Zr_Ga–O_i", "note": "It lies on site 2 of Ga's 2 kinds (6 O at a mean 2.00 Å in the crystal). 0 is never the stable charge. Its own record has further notes. DD-r²SCAN's rests on an extended curve."}, {"member": "Hf_Ga–O_i", "note": "It lies on site 2 of Ga's 2 kinds (6 O at a mean 2.00 Å in the crystal). 0 is never the stable charge. Its own record has further notes. DD-r²SCAN's rests on an extended curve."}]}, {"quantity": "the classical barrier to capturing a hole, in eV, where the level is in the gap and the curves give one under 2.5", "methods_and_checks": ["DFT, in supercells of 120 to 224 sites, with the screened hybrid HSE06, r²SCAN with 1/ε∞ of exact exchange (DD-r²SCAN), the middle-range hybrid HISS and plain r²SCAN. Each has its own band edges and its own curves, along the line between the two charges' minima. A small v is a vacancy. These missed their lab check: half of 16 in HSE06 were 0.12 to 2.3 eV where the measured activation energy is under 0.09, so a high one doesn't show that the real capture is slow."], "members": [{"member": "O_i", "note": "DD-r²SCAN's, HISS's and r²SCAN's rest on an extended curve.", "HSE06": 0.0, "DD-r²SCAN": 0.05, "HISS": 0.02, "r²SCAN": 0.08}, {"member": "H_i–O_i", "note": "0 is never the stable charge. Its own record has further notes.", "HSE06": 0.0, "DD-r²SCAN": 0.01, "HISS": 0.0, "r²SCAN": 0.06}, {"member": "O_i–O_i", "note": "+1 is never the stable charge. Its own record has further notes. HISS's and r²SCAN's rest on an extended curve. In HSE06 the carrier moves to other atoms on the way to the valence band, and the curves follow it.", "HSE06": 0.02, "HISS": 0.02, "r²SCAN": 0.01}, {"member": "Al_Ga–O_i", "note": "It lies on site 2 of Ga's 2 kinds (6 O at a mean 2.00 Å in the crystal). Its own record has further notes. DD-r²SCAN's, HISS's and r²SCAN's rest on an extended curve.", "HSE06": 0.0, "DD-r²SCAN": 0.06, "HISS": 0.02, "r²SCAN": 0.07}, {"member": "Si_Ga–O_i", "note": "It lies on site 1 of Ga's 2 kinds (4 O at a mean 1.84 Å in the crystal). 0 is never the stable charge. Its own record has further notes.", "HSE06": 0.03, "HISS": 0.07, "r²SCAN": 0.01}, {"member": "Ti_Ga–O_i", "note": "It lies on site 2 of Ga's 2 kinds (6 O at a mean 2.00 Å in the crystal). 0 is never the stable charge. Its own record has further notes.", "HSE06": 0.01, "DD-r²SCAN": 0.07, "HISS": 0.03, "r²SCAN": 0.01}, {"member": "Zr_Ga–O_i", "note": "It lies on site 2 of Ga's 2 kinds (6 O at a mean 2.00 Å in the crystal). 0 is never the stable charge. Its own record has further notes.", "HSE06": 0.01, "DD-r²SCAN": 0.09, "HISS": 0.04, "r²SCAN": 0.01}, {"member": "Hf_Ga–O_i", "note": "It lies on site 2 of Ga's 2 kinds (6 O at a mean 2.00 Å in the crystal). 0 is never the stable charge. Its own record has further notes.", "HSE06": 0.01, "DD-r²SCAN": 0.09, "HISS": 0.04, "r²SCAN": 0.01}]}]}